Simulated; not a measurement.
{"formula": "Mn2VF6", "space_group": "P4_2/mnm", "property": "lattice thermal conductivity", "of": {"temperature_K": 600}, "method": {"name": "the phonons' Boltzmann equation with three-phonon, four-phonon and isotope scattering but none by spins, and wave-like tunnelling between branches, on forces from r²SCAN+U", "program": "The DFT code, phono3py 4.13 and FourPhonon 1.3, with our own scripts for the force constants", "known_error": "In our tests near 300 K, some in PBEsol, crystals that were too anharmonic for this method or had imaginary modes came out at 0.3 to 4 times the measured value."}, "notes": ["The crystal is taken as perfectly ordered, and any mixing of its elements on one kind of site, as in a solid solution, would usually lower the conductivity, and greatly if their masses differ widely.", "The forces are those of the antiferromagnetic state that was calculated, at 0 K. Heat that the spins carry is left out, and so is their scattering of phonons. That scattering would lower the lattice's part, above all where the spins are disordered. In our test at 300 K, MnF₂, MnO and MnTe, and NiO and Fe₂O₃ with a U, came out at 0.7 to 1.4 times their measured conductivities, but Cr₂O₃ at 3.4 times.", "An element's sites are numbered in the order in which the structure lists them.", "Wavevectors q are in the reciprocal axes of the conventional cell.", "The remaining notes are on the crystal's structure and ground state.", "In our tests on five chlorides and bromides, the gap in r²SCAN with a U was up to 1.5 eV too narrow. We have tested no fluoride, whose gap may be several eV too narrow.", "r²SCAN+U can choose the wrong magnetic order, or give one to a crystal that really has none."], "caution": "Some of these results are doubtful; see the notes after them.", "structure": {"cell": {"a": 4.859, "c": 9.896}, "sites": [["Mn", "4e", 0, 0, 0.3339], ["V", "2a", 0, 0, 0], ["F", "4f", 0.3031, 0.3031, 0], ["F", "8j", 0.3069, 0.3069, 0.3354]], "relaxed_in": "r²SCAN+U (U = 1.7 eV on Mn and 1 eV on V)", "starting_structure": "a calculated one from the Alexandria database"}, "values": {"conductivity_W_per_m_K": null}, "ground_state": {"method": "r²SCAN+U", "program": "dft", "energy_above_hull_meV_per_atom": 2, "magnetic_order": "antiferromagnetic"}, "notes_on_the_results": {"notes": ["The conductivity isn't settled, since in displacements as large as thermal motion's at 600 K the cubic forces are 32.9% of the harmonic ones, and we trust force constants of the lattice at rest only up to 30%. Its phonons' widths are on average 6.5% of their frequencies. The fitted force constants give no imaginary phonon.", "The solution itself came to 3.38 W/(m K), as a mean over directions. That and the figures below may be far off, and count as no values. In our tests, crystals that were too anharmonic mostly came out at 0.4 to 0.9 times their measured conductivities, but CuI at 4 times. The force constants were fitted to the forces in 66 randomly displaced supercells, with Born charges found by perturbation theory with PBEsol+U, on the crystal as relaxed in that, with a U of 3.9 eV on Mn and 2.4 eV on V.", "By direction, the solution came to 2.97 W/(m K) in the plane of a and b, and 4.21 along c.", "The heat capacity is 3.07 MJ/(m³ K). In displacements as large as classical thermal motion's, the cubic forces are 33% of the harmonic ones. The strongest bonds set that figure, which says little of a loosely held atom. Over all the modes, most of which carry little heat, the phonons' widths are on average 6.5% of their frequencies. Four-phonon collisions make 25% of the scattering of those that carry the heat.", "Half of the heat is carried by phonons below 75 cm⁻¹, and nine tenths below 191, in a spectrum that reaches 510. Half is carried by free paths of over 7.4 nm, in modes that hold 2.0% of the heat capacity. Half is carried by phonons that are faster than 2.7 km/s, and half by those that live longer than 2.1 ps. These medians follow whichever modes still carry the heat, so more scattering can raise them.", "By frequency, in steps of 25 cm⁻¹ from zero, the shares of the heat are 7, 25, 18, 17, 8, 7, 5, 5, 2 and 1%, with 4% above 250. By branch, counted from the lowest at each wavevector, the first 6 carry 26, 17, 11, 5, 4 and 3%, and the other 48 together 34%.", "These are the 8 modes with the largest shares of the heat on this mesh of 405 wavevectors, each with its number of equivalent wavevectors, its frequency, speed and lifetime, and their joint share: branch 1 at q = (1/9, 0, 1/5), ×8, 28 cm⁻¹, 2.7 km/s, 21 ps, 3.3%; branch 3 at q = (0, 0, 1/5), ×2, 45 cm⁻¹, 6.7 km/s, 12 ps, 2.9%; branch 1 at q = (1/9, 0, 0), ×4, 21 cm⁻¹, 2.7 km/s, 24 ps, 2.3%; branch 3 at q = (1/9, 0, 0), ×4, 40 cm⁻¹, 5.1 km/s, 6.5 ps, 2.2%; branch 2 at q = (1/9, 0, 1/5), ×8, 37 cm⁻¹, 3.8 km/s, 7.0 ps, 2.1%; branch 1 at q = (2/9, 1/9, 1/5), ×16, 42 cm⁻¹, 3.4 km/s, 5.7 ps, 2.1%; branch 2 at q = (1/9, 0, 0), ×4, 33 cm⁻¹, 4.3 km/s, 8.7 ps, 2.0%; branch 1 at q = (2/9, 1/9, 0), ×8, 43 cm⁻¹, 5.2 km/s, 4.6 ps, 2.0%. The modes nearest Γ also stand for the longer waves that the mesh misses, so their shares, and those of the lowest frequencies, depend on the mesh. The four-phonon rates are sampled at random, so the lifetime and share of a mode that is scattered mostly that way can be far off.", "It would be 30% higher without four-phonon scattering, the same with one isotope of each element, and the same by relaxation times, which treat every collision as resisting the flow. Tunnelling between modes gives 22% of it, or 0.74 W/(m K), which is left out of the shares of the heat above. Our own correction for the longest sound waves, which phono3py's mesh samples poorly, gives 8% of the conductivity. In grains of 100 nm, whose walls scatter every phonon, it is 3.02 W/(m K), or 89% as much. That includes 0.74 W/(m K) of tunnelling, which was calculated again with the walls' scattering added to the modes' widths. Of the heat in those grains, tunnelling aside, half is carried below 81 cm⁻¹ and nine tenths below 195, and the lowest three branches carry 49%. With tunnelling, the conductivity within such a grain is 2.66 W/(m K) along a, 2.66 along b and 3.76 along c. Tunnelling isn't calculated again for the mean values without four-phonon scattering and with one isotope of each element, but is held at 0.74 W/(m K).", "By the fitted force constants, the lowest optical mode at Γ is 51 cm⁻¹, moving the atoms mostly perpendicular to c, with 100% of its kinetic energy on F (67% on F2 and 33% on F1); and the lowest mode of the waves that double the cell, at Z, is 45 cm⁻¹, moving the atoms mostly perpendicular to c, with 46% of its kinetic energy on Mn, 37% on F (24% on F2 and 13% on F1) and 17% on V. A mode can be low because its atoms are heavy, so these shares needn't show which atom is held most loosely.", "At 600 K its phonons are strongly damped. Heat then also shifts their frequencies, which is left out, and can change the value by a third or more.", "A separate calculation of its harmonic spectrum, by frozen waves, found no imaginary mode at its own wavevectors."]}, "run_times": {"this_property": ["Drawing of randomly displaced supercells: 2 s on 4 vCPUs (AMD EPYC).", "r²SCAN+U single point, 70 runs (spin-polarised): from 14 s (54 atoms, 2×2×2 k-mesh) to 52 s (90 atoms, 2×2×2 k-mesh) on 16 vCPUs, summing to 32 min.", "PBEsol+U single point, 2 runs (18 atoms, spin-polarised): 16 s (75 k-points) and 35 s (192 k-points) on 4 vCPUs (AMD EPYC).", "PBEsol+U relaxation (18 atoms, 75 k-points, spin-polarised, 4 steps): 12 s on 16 vCPUs (AMD EPYC).", "PBEsol+U single point with band energies, 2 runs (18 atoms, 192 k-points, spin-polarised): 10 s (bands at 5 k-points) and 11 s (bands at 66 k-points) on 16 vCPUs (AMD EPYC).", "PBEsol+U DFPT permittivity and Born charges with their ground state (18 atoms, 64 k-points, further k-points of its own for the field's response, spin-polarised): 47 s on 16 vCPUs (AMD EPYC).", "phono3py and FourPhonon, phonon Boltzmann transport with three-phonon scattering and randomly sampled four-phonon processes, after a fit of force constants to given forces (18 atoms, 405 three-phonon q-points): 2.2 min on 16 vCPUs (Intel Xeon).", "Together these used 9.6 vCPU-hours."]}}